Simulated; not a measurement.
{"formula": "CaMg2Pt", "space_group": "Cmcm", "property": "electric field gradients and quadrupole couplings", "method": {"name": "r²SCAN", "program": "dft", "known_error": "These runs use's own PAW data, which differ from the ground state's."}, "notes": ["The gradients are for atoms at rest. Vzz is the tensor's principal value of largest size. A coupling is the size of eQVzz/h, for the isotope's tabulated quadrupole moment Q (Stone, IAEA, INDC(NDS)-0833, 2021).", "Spin–orbit coupling is left out, which can move the gradients at and beside Pt. In our tests it moved some heavy elements' by next to nothing, and Bi's in Bi₂Se₃ by over half.", "We haven't compared a gradient at Pt with measurement, so the known error doesn't cover it."], "caution": "Some of these results are doubtful; see the notes after them.", "values": {"sites": {"Ca": {"Vzz_1e21_V_per_m2": 3.26, "asymmetry": 0.75, "isotope": "43Ca", "quadrupole_coupling_size_MHz": 3.22, "highest_NQR_line_MHz": 0.649}, "Mg": {"Vzz_1e21_V_per_m2": 1.3, "asymmetry": 0.77, "isotope": "25Mg", "quadrupole_coupling_size_MHz": 6.27, "highest_NQR_line_MHz": 1.72}, "Pt": {"Vzz_1e21_V_per_m2": -7.09, "asymmetry": 0.73, "Vzz_axis": "along c"}}}, "structure": {"cell": {"a": 4.258, "b": 10.55, "c": 8.072}, "sites": [["Ca", "4c", 0, 0.0564, 0.25], ["Mg", "8f", 0, 0.3404, 0.0591], ["Pt", "4c", 0, 0.768, 0.25]], "relaxed_in": "r²SCAN", "starting_structure": "a calculated one from the Open Quantum Materials Database"}, "ground_state": {"method": "r²SCAN", "program": "dft", "energy_above_hull_meV_per_atom": 0, "magnetic_order": "none"}, "notes_on_the_results": {"notes": ["By Löwdin's projections in the DFT code, Pt's d orbitals hold 9.44 electrons, and dxy + dx²−y² − (dxz + dyz)/2 − dz² is −0.01, with z along the axis of Vzz. These counts move charge from anions to cations, so they compare only between sites with like neighbours, and to about 0.03 electron. A positive imbalance makes Vzz more positive, but uneven p orbitals, which aren't counted, often outweigh it.", "The gradient at Pt is what is left of large parts that cancel.", "At Ca and Mg, a coarser mesh of k-points may change the gradient by up to a quarter, or by 0.04 × 10²¹ V/m² where it is small."]}, "run_times": {"this_property": ["r²SCAN single point with electric field gradients (8 atoms, 2,240 k-points): 1.8 min on 4 vCPUs (Intel Xeon).", "r²SCAN single point with electric field gradients on a coarser k-mesh as a check (8 atoms, 1,024 k-points): 52 s on 4 vCPUs (Intel Xeon).", "r²SCAN single point (8 atoms, 480 k-points): 40 s on 4 vCPUs (Intel Xeon).", "Together these used 13 vCPU-minutes."]}}